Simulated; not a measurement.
{"formula": "V6Mo5Si", "space_group": "Immm", "property": "orbital make-up of the electronic states", "method": {"name": "r²SCAN, with Löwdin's projections of the states", "program": "our DFT code", "known_error": "In our tests on 61 crystals, our DFT code and VASP agreed within 0.05 eV on a centre and 1 point on a share nine times in ten, but another choice of orbitals often changes a share by 10 to 60% of itself, and typically moves a centre by 0.1 eV, or by 0.3 for an early metal's d and 0.7 for a metal's p."}, "notes": ["Our DFT code projects the states on free atoms' orbitals, made orthogonal by Löwdin's method, and our own script averages over energy, so counts and shares are approximate.", "A shell's centre is the mean energy of the middle 80% of its filled states, over all its element's atoms, and its marks are the means around their 10% and 90% points. Its count includes its share of the bonds, so a formally empty shell has one too.", "Energies are from the Fermi level, and states are counted down to −17 eV. A shell may have gaps between its marks, so its centre is a mean and needn't be a level. Weight in a distant band can pull a mark far out, and the centre too.", "Densities of states are of both spins, and are converged to about 5%, except beside narrow peaks and in dips. Those at the Fermi level are averaged over about 0.1 eV, so beside a steep edge they take in its tail.", "The rest of the states lies in shells that aren't named, such as most elements' outer s, or in no orbital, as between the atoms. Most metals' empty p shells aren't projected on, so their neighbours' counts and shares take in part of that weight."], "structure": {"cell": {"a": 4.278, "b": 6.104, "c": 12.929}, "sites": [["V", "4g", 0, 0.2427, 0], ["V", "8l", 0, 0.2516, 0.3324], ["Mo", "2b", 0, 0.5, 0.5], ["Mo", "4i", 0, 0, 0.1691], ["Mo", "4j", 0.5, 0, 0.3414], ["Si", "2c", 0.5, 0.5, 0]], "relaxed_in": "r²SCAN", "starting_structure": "a calculated one from the Alexandria database"}, "values": {"filled_shells": {"V 3d": {"electrons_per_atom": 3.9, "centre_eV": -1.83, "lower_mark_eV": -3.8, "upper_mark_eV": -0.4}, "Mo 4d": {"electrons_per_atom": 5.4, "centre_eV": -2.33, "lower_mark_eV": -4.1, "upper_mark_eV": -0.7}, "Si 3p": {"electrons_per_atom": 3.1, "centre_eV": -3.89, "lower_mark_eV": -5.4, "upper_mark_eV": -1.4}}, "states_at_the_fermi_level_per_eV_per_atom": 0.6, "mean_states_per_eV_per_atom_in_ranges_from_the_fermi_level": {"−1.5 to 0 eV": 1.11, "−0.3 to 0 eV": 0.74, "0 to 0.3 eV": 0.6, "0 to 1.5 eV": 0.69}, "shares_at_the_fermi_level_percent": {"V 3d": 55, "Mo 4d": 24, "Si 3p": 3, "the rest": 19}, "states_at_the_fermi_level_per_eV_per_atom_of_its_element": {"V 3d": 0.66, "Mo 4d": 0.34, "Si 3p": 0.2}}, "ground_state": {"method": "r²SCAN", "program": "our DFT code", "energy_above_hull_meV_per_atom": 53, "magnetic_order": "none"}, "notes_on_the_results": {"notes": ["Within 1.5 eV of the Fermi level the density of states, per eV and atom and averaged over about 0.1 eV, is highest (1.44) at −0.80 eV. Within 1.5 eV of the Fermi level it is lowest (0.55) at +1.15 eV."]}, "run_times": {"this_property": ["Our DFT code, r²SCAN single point with density of states (12 atoms, 9×9×9 k-mesh, 16×16×16 k-mesh for the density of states): 76 s on 16 vCPUs (AMD EPYC)."]}}